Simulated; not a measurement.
{"formula": "Sr3LaTi2O8", "space_group": "P1", "property": "band gap", "method": {"name": "HSE06, without phonons or spin–orbit coupling", "program": "dft", "known_error": "In our tests on seven magnetic oxides of Ti or V, HSE06's gap was 0.9 to 2.2 eV wider than the measured one."}, "notes": ["Whether the gap is direct is judged in the zone of the magnetic cell, which is twice as large as the crystal's primitive cell and folds its bands.", "HSE06 can hold up moments and open a false gap in a compound that is really a metal, as many with one d electron or a mixed valence are.", "The remaining notes are on the crystal's structure and ground state.", "r²SCAN+U can choose the wrong magnetic order, or give one to a crystal that really has none.", "A U can give moments to a compound with one d electron that really has none, as it does the metal SrVO₃, and VO₂, whose ions really pair.", "With a U, an order of the d orbitals can distort a crystal far more than it really does."], "caution": "The crystal's structure or ground state is in some doubt; see the notes after the results.", "structure": {"cell": {"a": 5.575, "b": 5.592, "c": 6.798, "alpha": 89.96, "beta": 66.18, "gamma": 89.89}, "sites": [["Sr", "1a", 0, 0, 0], ["Sr", "1a", 0.2104, 0.5016, 0.5741], ["Sr", "1a", 0.4942, 0.4907, 0.0041], ["La", "1a", 0.7033, 0.9796, 0.5695], ["Ti", "1a", 0.3537, 0.9958, 0.2869], ["Ti", "1a", 0.8576, 0.4946, 0.2794], ["O", "1a", 0.0172, 0.4753, 0.9701], ["O", "1a", 0.0814, 0.2447, 0.3126], ["O", "1a", 0.1011, 0.7434, 0.2826], ["O", "1a", 0.2032, 0.9764, 0.611], ["O", "1a", 0.5195, 0.0166, 0.9518], ["O", "1a", 0.6016, 0.2498, 0.3038], ["O", "1a", 0.6162, 0.7451, 0.2742], ["O", "1a", 0.6856, 0.5388, 0.6147]], "relaxed_in": "r²SCAN+U (U = 1.4 eV on Ti)", "starting_structure": "a guess, made by putting other elements into another crystal's structure, and relaxing or resizing it with learned potentials"}, "values": {"band_gap_eV": 1.33, "gap_type": "indirect", "least_direct_gap_eV": 1.52, "sizes_of_the_largest_moments_within_atomic_spheres_μB": {"Ti": 0.59}}, "ground_state": {"method": "r²SCAN+U", "program": "dft", "energy_above_hull_meV_per_atom": 1, "band_gap_eV": 0.67, "magnetic_order": "antiferromagnetic"}, "notes_on_the_results": {"notes": ["The remaining notes are on the crystal's structure and ground state.", "The crystal's relaxation began in space group Amm2 with 14 atoms in the primitive cell, and didn't keep that symmetry.", "The lowest calculated mixture of competing phases rests on the fitted energy of Ti, with which that metal's compounds are usually off by 0.1 eV for each of its atoms, and seldom by over 0.3. Alloys and other metal-rich compounds of Ti are left out in r²SCAN+U, and one of them might lower the mixture.", "Against the structure on which the magnetic orders were first compared, the lowest one's relaxation strains the crystal by up to 1.1%."]}, "run_times": {"this_property": ["HSE06 single point with band energies (28 atoms, 18 k-points, bands at 10 k-points, spin-polarised): 2.4 min on 16 vCPUs (AMD EPYC)."]}}